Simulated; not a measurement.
{"formula": "Y6FeTe2", "space_group": "P-62m", "property": "Bader charges", "method": {"name": "r²SCAN+rVV10, with Bader's analysis of the density", "program": "our DFT code", "known_error": "In our tests on over 100 crystals, our DFT code's and VASP's mean charges of an element differed by 0.01 e in the median, and by about 0.3 e at most, in perchlorates, where our DFT code's match a calculation with all the electrons."}, "notes": ["Sites are numbered by element in the order of the structure's list, and are given only where an element's atoms differ by 0.05 e or more.", "A Bader charge is not an oxidation state: in a salt it's usually smaller, and in an alloy it also counts how the atoms share the space.", "Our own script averages the atoms' charges, and gives any maximum of the density on a bond between two like atoms of a non-metal or metalloid to those atoms.", "Electrons between the atoms, as in an electride, count as an atom's unless the density has a maximum there.", "The values leave out spin–orbit coupling.", "The remaining notes are on the crystal's structure and ground state.", "r²SCAN+rVV10 can give a metal moments that are too large, or that the real one lacks, and can choose the wrong order."], "structure": {"cell": {"a": 8.3, "c": 4.067}, "sites": [["Y", "3f", 0.3991, 0, 0], ["Y", "3g", 0.7608, 0, 0.5], ["Fe", "1a", 0, 0, 0], ["Te", "2d", "1/3", "2/3", 0.5]], "relaxed_in": "r²SCAN+rVV10", "starting_structure": "a calculated one from the Alexandria database"}, "values": {"mean_charges_e": {"Y": 1.1, "Fe": -2.94, "Te": -1.82}, "charges_of_unlike_sites_e": {"Y1": 1.13, "Y2": 1.06}, "mean_basin_volumes_Å3": {"Y": 21.0, "Fe": 37.0, "Te": 39.7}}, "ground_state": {"method": "r²SCAN+rVV10", "program": "our DFT code", "energy_above_hull_meV_per_atom": 28, "magnetic_order": "ferromagnetic"}, "run_times": {"this_property": ["Our DFT code, r²SCAN+rVV10 single point with Bader charges (9 atoms, 576 k-points, spin-polarised): 51 s on 16 vCPUs (AMD EPYC)."]}}